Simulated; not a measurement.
{"formula": "LaPdSb2", "space_group": "P4/nmm", "property": "surface energy and work function", "of": {"face": "(1 0 1)", "termination": "Sb, with PdSb at 0.59 Å beneath it as cut"}, "method": {"name": "r²SCAN+rVV10 on a slab", "program": "dft", "known_error": "In our r²SCAN tests, work functions were 0.2 eV too low on average and up to 0.7 (37 faces of 16 crystals), and five elements' mean surface energies within 21% of measurement; compounds' are untested."}, "notes": ["The surface stress is rough: in our test on one face of a metal, it went from 0.8 to 1.9 N/m with the mesh and the thickness.", "The slab is bare and stoichiometric. A learned potential (PET-OMat) chose its cut and starting positions, from which r²SCAN+rVV10 relaxed it. A reconstruction may have been missed, and no other thickness was tried.", "The values leave out spin–orbit coupling."], "structure": {"origin_choice": 2, "cell": {"a": 4.502, "c": 10.105}, "sites": [["La", "2c", 0.25, 0.25, 0.2492], ["Pd", "2a", 0.75, 0.25, 0], ["Sb", "2b", 0.75, 0.25, 0.5], ["Sb", "2c", 0.25, 0.25, 0.8557]], "relaxed_in": "r²SCAN+rVV10", "starting_structure": "a calculated one from the Materials Project", "slab": {"atoms": 24, "thickness_A": 12.3, "surface_cell": {"a": 4.5, "b": 11.06, "gamma": 90.0}}}, "values": {"surface_energy_J_per_m2": 0.93, "work_function_eV": 4.48, "tensile_surface_stress_averaged_over_directions_N_per_m": 0.9, "outer_atoms_move_out_from_slab_middle_A": {"Sb": 0.15}}, "ground_state": {"method": "r²SCAN+rVV10", "program": "dft", "energy_above_hull_meV_per_atom": 10, "magnetic_order": "none"}, "notes_on_the_results": {"notes": ["The cut breaks 12.0 La–Sb (3.35 to 3.39 Å), 4.0 La–Pd (3.38 Å), 4.0 Pd–Pd (3.18 Å), 4.0 Pd–Sb (2.68 Å) and 4.0 Sb–Sb (3.18 Å) bonds per nm², for the two new faces together."]}, "run_times": {"this_property": ["The learned potential PET-OMat, first guess at the structure, which DFT may not use (8 atoms): 11 s on 4 vCPUs (AMD EPYC).", "The learned potential PET-OMat, screening and relaxations of candidate slabs, 3 runs (at most 112 atoms): from 29 s (1 face) to 4.7 min (12 faces) on 16 vCPUs (AMD EPYC), summing to 6.0 min.", "r²SCAN+rVV10 relaxation in a fixed cell, 4 runs (cell with vacuum): from 21 s (16 atoms, 64 k-points, 5 steps) to 74 s (24 atoms, 32 k-points, 7 steps) on 16 vCPUs (AMD EPYC), summing to 4.0 min.", "r²SCAN+rVV10 single point, 8 runs: from 12 s (8 atoms, 1,008 k-points) to 76 s (32 atoms, 72 k-points, cell with vacuum) on 16 vCPUs (AMD EPYC), summing to 4.9 min.", "Together these used 4.0 vCPU-hours.", "These runs were for 4 cuts of its faces together."]}}